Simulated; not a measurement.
{"formula": "Sc2Se3", "space_group": "Fddd", "property": "point defect", "of": {"defect": "Se vacancy", "site": ["Se", "16e", 0.3704, 0.125, 0.125]}, "method": {"name": "r²SCAN supercell at one k-point, searched from several starting structures in PBEsol, corrected for its size, and set against HSE06's band edges", "program": "VASP 6.6.1, with our DFT code for the band edges and the permittivity, and pydefect 0.10.1 for the correction", "known_error": "Seven anion vacancies' levels were 0.6 eV from measured ones on average; formation energies were 0.5 eV off for Schottky and Frenkel pairs, nearly all in halides, and a like calculation of neutral oxygen vacancies was 0.8 eV off."}, "caution": "Some of these results are doubtful; see the notes after them.", "structure": {"origin_choice": 2, "cell": {"a": 7.724, "b": 10.88, "c": 23.077}, "sites": [["Sc", "16g", 0.125, 0.125, 0.042], ["Sc", "16g", 0.125, 0.125, 0.3762], ["Se", "16e", 0.3704, 0.125, 0.125], ["Se", "32h", 0.1198, 0.3722, 0.2066]], "relaxed_in": "r²SCAN", "starting_structure": "a calculated one from the Materials Project"}, "values": {"host_band_gap_eV": 1.46, "stable_charges": [2, 1, 0], "further_charges_may_be_stable": true, "transition_levels": [{"charges": "+2/+1", "above_valence_band_eV": 1.4, "below_conduction_band_eV": 0.06, "kind": "shallow donor"}, {"charges": "+1/0", "above_valence_band_eV": 1.44, "below_conduction_band_eV": 0.02, "kind": "shallow donor"}], "formation_energy_with_fermi_level_at_valence_band_top_eV": {"+2": -0.56, "+1": 0.83, "0": 2.27}, "formation_energy_with_fermi_level_in_mid_gap_eV": 0.9, "growth_for_these_energies": {"favours_the_defect": "most", "chemical_potentials_from_elements_at_0_K_eV": {"Se": -2.03}, "in_equilibrium_with": ["solid Sc₃Se₄ (structure by analogy)"]}, "opposite_growth": {"chemical_potentials_from_elements_at_0_K_eV": {"Se": 0.0}, "in_equilibrium_with": ["elemental Se"], "adds_to_formation_energy_eV": 2.03}}, "ground_state": {"method": "r²SCAN", "program": "our DFT code", "energy_above_hull_meV_per_atom": 0, "magnetic_order": "none"}, "notes_on_the_results": {"notes": ["Charges from +2 to 0 were calculated, in a supercell of 60 atoms whose images lie 10.9 Å apart. There, at one mean-value k-point, away from Γ, VASP relaxed six defect structures with PBEsol, and then, with r²SCAN, the best at each charge that the defect held. A relaxation stops, often at its first step in the second functional, once it is predicted to gain under 4 meV more in the first or 8 meV in the second, and that gain is counted. One that runs out of steps may have up to 50 meV left. The size correction (after Kumagai and Oba) uses a static permittivity of 21 to 22 by axis. Of two sites it is on the one that is lowest at a charge of +2, by 0.04 eV in PBEsol. Its other charges were started only there, and on another site its levels may differ.", "Aligned by the mean electrostatic potential, HSE06's valence-band top lies 0.20 eV below r²SCAN's, and its conduction-band bottom 0.27 eV above r²SCAN's, whose gap is 0.99 eV with the supercell's settings. Unless it is said below, a deep level stays put while those edges move, so its depth changes by that edge's shift.", "The level (+2/+1) is shallow: no deeper state of its electron was found by a search that began in PBEsol, and a hydrogen-like model with a calculated band mass of 0.52 free-electron masses binds it by roughly 0.063 eV. The level (+1/0) is shallow: no deeper state of its electron was found by a search that began in PBEsol, and a hydrogen-like model with a calculated band mass of 0.52 free-electron masses binds it by roughly 0.016 eV.", "At a charge of +2, its 4 nearest Sc (at first 2.69 to 2.72 Å away) move about 0.3 Å outwards.", "No run was made at a negative charge, since the search stops where PBEsol shows no level of the defect's own for more electrons, so such a state isn't ruled out.", "With the Fermi level less than 0.28 eV above the valence-band top its energy is below zero, so it would form until it had pushed the Fermi level back.", "The remaining notes are on the crystal's structure and ground state.", "At its size, the gap in r²SCAN is typically 20 to 40% too narrow, by our tests, and can be under half the real one."]}, "run_times": {"this_property": ["Our DFT code, r²SCAN single point (20 atoms, 25 k-points): 17 s on 4 vCPUs (Intel Xeon Platinum 8488C).", "Our DFT code, HSE06 single point (20 atoms, 32 k-points): 48 min on 32 vCPUs (AMD EPYC).", "Our DFT code, r²SCAN single point with band energies (20 atoms, 63 k-points, bands at 4 k-points): 27 s on 4 vCPUs (AMD EPYC).", "Our DFT code, r²SCAN DFPT Γ-point phonons, permittivity and Born charges with their ground state (20 atoms, 48 k-points, further k-points of its own for the field's response): 8 s on one H100 GPU.", "pydefect, finite-size charge corrections, 5 runs: 2 to 3 s each on 4 vCPUs (AMD EPYC), summing to 11 s.", "Its runs, timed or not, include those on the perfect crystal, and any on an element, but not those behind its hull of competing phases."]}}